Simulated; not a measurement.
{"formula": "BaSrTi2O6", "space_group": "I4mm", "property": "barrier to an ion's migration", "of": {"ion": "O", "charge": -2, "mechanism": "vacancy", "path": "the easiest"}, "method": {"name": "r²SCAN in a supercell, on paths from nudged elastic bands in the learned potential PET-OMat", "program": "The DFT code, with UPET 0.3.1 and ASE 3.30 for the paths", "known_error": "For doubly charged ions in crystals without moments we have compared only four barriers with measurements, which plain r²SCAN missed by 0.1 to 0.3 eV, three of them too low."}, "notes": ["The barrier is the least energy, above the lowest form of one isolated vacancy, at which the hops that were found join into an endless path. The energy to make the vacancy, its binding to other defects, and zero-point motion are left out.", "The potential's own values and the size corrections come from structures that the learned potential PET-OMat relaxed and DFT didn't. The potential was trained on PBE, and has no notion of charge.", "Each energy has its own size correction, for the strain between the defect and its periodic copies, which the potential finds in a cell of 320 atoms. By a sum over point charges, the charge's interaction with its copies makes the barrier too high by about 0.5 eV divided by the static permittivity, which wasn't calculated.", "Within one search, any second potential only recalculates the energies, with no atom moved, and its figures aren't given here.", "An element's sites are numbered in the order in which the structure lists them.", "The search follows a limited number of forms and hops, and can miss a lower path.", "Fixed settings of the search for hops, unless a run says otherwise: BFGS relaxes the defect's forms to 0.015 eV/Å or for 150 steps, whichever comes first. A band starts with 5 to 9 images between its ends, and has springs of 1 eV/Å² and the improved tangent. FIRE moves it to 0.3 eV/Å or for 25 steps, and then, with its top image climbing and looser limits for the others, to 0.04 eV/Å or for 80 steps. A band that passes a resting place is split there. A top image that hasn't settled is then moved on its own, by BFGS. A hop is given up if its ends relax to other places, if over 0.12 eV/Å is left on its top image, or if an atom jumps over 2.2 Å between images. In a larger cell BFGS relaxes each form and saddle to 0.01 eV/Å or for 110 steps, with a saddle kept from moving along its band. Any band still running 120 minutes into the search is stopped, and so is any relaxation at 180 minutes.", "Fixed settings of DFT's correction of a hop: it takes up to 10 quasi-Newton steps, which start from the potential's force constants and move no atom over 0.2 Å. They end once the next is predicted to change the energy by under 0.02 eV, or 0.06 after the last that is allowed, and that change is added. A saddle whose first forces reach 0.15 eV/Å (rms) is also tested by a step off it, if any step is left.", "The remaining notes are on the crystal's structure and ground state.", "The gap in r²SCAN is typically 20 to 30% too narrow, by our tests."], "values": {"barrier_eV": 0.48, "path_crosses_the_crystal": "in the ab plane", "hops_calculated_in_DFT": [{"between": "O2 and O2", "length_Å": 2.8, "direction": "along a", "saddle_above_the_lowest_form_eV": 0.48}, {"between": "O2 and O1", "length_Å": 2.79, "direction": "along ⟨111⟩", "saddle_above_the_lowest_form_eV": 0.48}, {"between": "O2 and O2", "length_Å": 2.77, "direction": "along a", "saddle_above_the_lowest_form_eV": 0.53}, {"between": "O2 and O1", "length_Å": 2.83, "direction": "along ⟨111⟩", "saddle_above_the_lowest_form_eV": 0.58}], "energy_above_the_lowest_form_eV": {"O2": 0.0, "O1": 0.02}, "neighbours_of_the_moving_ion": {"at_the_limiting_saddle": "1 Ti at 1.76 Å and 1 Sr at 2.39 Å", "nearest_other_atom_there": "Ba at 2.55 Å", "nearest_Ti_there_had_they_not_moved": "1.46 Å", "nearest_Ti_when_it_is_on_its_lattice_site": "1 at 1.85 Å"}, "size_correction_in_the_barrier_eV": 0.04, "by_the_learned_potential_alone": {"barrier_eV": 0.45, "energies_along_the_limiting_hop_without_size_correction_eV": [0.06, 0.16, 0.35, 0.46, 0.35, 0.11, 0.0], "limiting_hop_bows_by_Å": 0.2}}, "structure": {"cell": {"a": 5.574, "c": 8.021}, "sites": [["Ba", "2a", 0, 0, 0], ["Sr", "2a", 0, 0, 0.4944], ["Ti", "4b", 0, 0.5, 0.2428], ["O", "4b", 0, 0.5, 0.0125], ["O", "8c", 0.2489, 0.2489, 0.2593]], "relaxed_in": "r²SCAN", "starting_structure": "an ordered model of a disordered alloy, made by putting other elements into a structure from the Materials Project or the Crystallography Open Database and relaxing it with the learned potential PET-OMat"}, "ground_state": {"method": "r²SCAN", "program": "dft", "energy_above_hull_meV_per_atom": 10, "magnetic_order": "none"}, "notes_on_the_results": {"notes": ["The supercell has 80 atoms and repeats every 11.1 Å, with the crystal's lattice held. The vacancy is made by removing O²⁻, against a uniform background charge, so no polaron goes with it. PET-MAD was tried first, but didn't reach the saddle of a hop that might decide the barrier.", "As the potential relaxes it, without DFT, the vacancy is lowest at O1. It is 0.01 eV higher at O2.", "On the potential's vacancy and saddle, r²SCAN found forces of 0.14 eV/Å (rms). Relaxing them in r²SCAN moved atoms by up to 0.12 Å. That took 2 steps for the vacancy and 2 steps for the saddle.", "Joining hops into one network in all three directions takes 0.60 eV, by a calculation that rests partly on structures which only the potential PET-MAD relaxed."]}, "run_times": {"this_property": ["The learned potential PET-MAD, relaxations and nudged elastic bands for a vacancy's hops (79 atoms, at least 8 paths, minima and saddles relaxed again with 319 atoms): 28 min on 16 vCPUs (AMD EPYC).", "The learned potential PET-OMat, relaxations and nudged elastic bands for a vacancy's hops (79 atoms, at least 4 paths, minima and saddles relaxed again with 319 atoms): 3.7 min on 16 vCPUs (AMD EPYC).", "The learned potential PET-OMat, finite-difference Hessian to precondition DFT's steps, 6 runs (79 atoms): 34 to 59 s each on 4 vCPUs, summing to 4.3 min.", "r²SCAN single point, 22 runs (79 atoms, 1 k-point, charged cell): 16 to 27 s each on 4 vCPUs (AMD EPYC), summing to 8.1 min.", "Together these used 9.4 vCPU-hours."]}}